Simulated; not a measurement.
{"formula": "SrLaCuSe3", "space_group": "Cmcm", "property": "electric field gradients and quadrupole couplings", "method": {"name": "r²SCAN+rVV10", "program": "dft", "known_error": "In our tests on 74 crystals, 83 quadrupole couplings of various elements lay typically 10% from the measured ones, and within 25% four times in five, though small ones can be far off."}, "notes": ["The gradients are for atoms at rest. Vzz is the tensor's principal value of largest size. A coupling is the size of eQVzz/h, for the isotope's tabulated quadrupole moment Q (Stone, IAEA, INDC(NDS)-0833, 2021). A site's number counts its element's sites in the structure's order.", "The remaining notes are on the crystal's structure and ground state.", "r²SCAN+rVV10 puts Cu's and Ag's filled d levels too high, so such a compound's gap is typically 0.6 to 1.1 eV too narrow, and can close."], "caution": "Some of these results are doubtful; see the notes after them.", "structure": {"cell": {"a": 4.183, "b": 13.425, "c": 11.145}, "sites": [["Sr", "4c", 0, 0.2503, 0.25], ["La", "4a", 0, 0, 0], ["Cu", "4c", 0, 0.5297, 0.25], ["Se", "4c", 0, 0.9225, 0.25], ["Se", "8f", 0, 0.3558, 0.5788]], "relaxed_in": "r²SCAN+rVV10", "starting_structure": "a calculated one from the Open Quantum Materials Database"}, "values": {"sites": {"Sr": {"Vzz_1e21_V_per_m2": -3.3, "asymmetry": 0.52, "isotope": "87Sr", "quadrupole_coupling_size_MHz": 24.3, "highest_NQR_line_MHz": 3.96}, "La": {"Vzz_1e21_V_per_m2": 2.66, "asymmetry": 0.35, "isotope": "139La", "quadrupole_coupling_size_MHz": 13.3, "highest_NQR_line_MHz": 2.81}, "Cu": {"Vzz_1e21_V_per_m2": -1.25, "asymmetry": 0.48, "Vzz_axis": "along c", "isotope": "63Cu", "quadrupole_coupling_size_MHz": 6.67, "highest_NQR_line_MHz": 3.46}, "Se1": {"Vzz_1e21_V_per_m2": 11.1, "asymmetry": 0.96}, "Se2": {"Vzz_1e21_V_per_m2": 11.3, "asymmetry": 0.13}}}, "ground_state": {"method": "r²SCAN+rVV10", "program": "dft", "energy_above_hull_meV_per_atom": 21, "magnetic_order": "none"}, "notes_on_the_results": {"notes": ["By Löwdin's projections, Cu's d orbitals hold 9.80 electrons, and dxy + dx²−y² − (dxz + dyz)/2 − dz² is +0.02, with z along the axis of Vzz. These counts move charge from anions to cations, so they compare only between sites with like neighbours, and to about 0.03 electron. A positive imbalance makes Vzz more positive, but uneven p orbitals, which aren't counted, often outweigh it.", "Where the asymmetry is near 1, Vzz's sign and axis say little.", "The remaining notes are on the crystal's structure and ground state.", "The crystal lies 21 meV per atom above another structure of this formula, one built by analogy with a form of SrLaCuS₃, in space group Pnma."]}, "run_times": {"this_property": ["r²SCAN+rVV10 single point with electric field gradients (12 atoms, 144 k-points): 35 s on 4 vCPUs (AMD EPYC).", "r²SCAN+rVV10 single point (12 atoms, 144 k-points): 40 s on 4 vCPUs (AMD EPYC).", "Together these used 5.0 vCPU-minutes."]}}